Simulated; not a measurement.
{"formula": "AgCuZrSe3", "space_group": "P2_1/m", "property": "relaxed structure and formation energy", "method": {"name": "r²SCAN", "program": "dft", "known_error": "On compounds other than oxides and halides in our tests, it missed measured formation enthalpies by 0.06 eV per atom and volumes by 1.6% on average. Its competing phases and elements may have used any of our builds. Put on one zero, their energies agreed within 0.13 meV per atom in nine of ten, but about one magnetic run in fifty ended in another state."}, "notes": ["The hull is built from a list of measured and predicted phases of these elements, in the same method. Most of those were relaxed by a learned potential and then loosely by DFT, which in a few left the potential's cell as it was.", "In our tests the cohesive energies of 22 transition metals missed by 0.4 eV per atom on average, and a compound carries its elements' errors in proportion.", "A label such as Se1 counts that element's sites, in the structure's order.", "Our list of phases has no other structure of this formula, so none was compared.", "r²SCAN puts Cu's and Ag's filled d levels too high, so such a compound's gap is typically 0.6 to 1.1 eV too narrow, and can close."], "caution": "Some of these results are doubtful; see the notes after them.", "structure": {"cell": {"a": 7.7, "b": 3.835, "c": 9.183, "beta": 104.47}, "sites": [["Ag", "2e", 0.1505, 0.25, 0.1634], ["Cu", "2e", 0.4191, 0.25, 0.9057], ["Zr", "2e", 0.8058, 0.25, 0.3268], ["Se", "2e", 0.4192, 0.25, 0.647], ["Se", "2e", 0.751, 0.25, 0.0264], ["Se", "2e", 0.9247, 0.25, 0.6427]], "relaxed_in": "r²SCAN", "before_relaxation": {"source": "a calculated one from the Open Quantum Materials Database", "space_group": "P2_1/m", "cell": {"a": 7.562, "b": 3.838, "c": 9.322, "beta": 104.38}, "sites": [["Ag", "2e", 0.1971, 0.25, 0.1896], ["Cu", "2e", 0.4158, 0.25, 0.9091], ["Zr", "2e", 0.8099, 0.25, 0.3186], ["Se", "2e", 0.4222, 0.25, 0.6524], ["Se", "2e", 0.7624, 0.25, 0.025], ["Se", "2e", 0.9153, 0.25, 0.6354]]}}, "values": {"formation_energy_eV_per_atom": -0.847, "energy_above_hull_meV_per_atom": 24, "cohesive_energy_eV_per_atom": 4.19, "band_gap_eV": 0.43, "gap_is_direct": false, "least_direct_gap_eV": 0.58, "density_g_per_cm3": 6.32, "volume_Å3_per_atom": 21.88, "magnetic_order": "none", "dimensions_of_bonding": 3, "is_polar": false, "nearest_neighbours_Å": {"Cu–Se": 2.38, "Zr–Se": 2.63, "Ag–Se": 2.77}, "neighbours": {"Ag": "5 Se (2 at 2.77, 2 at 2.82 and 1 at 3.02 Å) and 1 Zr at 3.36 Å", "Cu": "4 Se (1 at 2.38, 2 at 2.49 and 1 at 2.52 Å), 2 Cu at 2.67 Å and 2 Zr at 3.06 Å [CuSe₄ tetrahedron, angles 101 to 115°]", "Zr": "6 Se at 2.63 to 2.81 Å, 2 Cu at 3.06 Å and 1 Ag at 3.36 Å [ZrSe₆ octahedron, angles 82 to 99°]", "Se1": "1 Cu at 2.38 Å and 2 Zr at 2.63 Å", "Se2": "3 Cu (2 at 2.49 and 1 at 2.52 Å), 1 Zr at 2.68 Å and 3 Ag (2 at 2.82 and 1 at 3.02 Å)", "Se3": "2 Ag at 2.77 Å and 3 Zr (2 at 2.79 and 1 at 2.81 Å)"}, "shortest_distances_of_other_pairs_Å": {"Ag–Cu": 3.51, "Ag–Ag": 3.82, "Zr–Zr": 3.83}, "lowest_mixture_of_other_formulas": [{"formula": "Cu2ZrSe3", "space_group": "C2/m", "share_of_atoms": 0.5, "formation_energy_eV_per_atom": -0.888, "structure_is_by_analogy": true}, {"formula": "Ag2Se", "space_group": "P2_12_12_1", "share_of_atoms": 0.25, "formation_energy_eV_per_atom": -0.132, "structure_is_from": "the Materials Project"}, {"formula": "ZrSe2", "space_group": "P-3m1", "share_of_atoms": 0.25, "formation_energy_eV_per_atom": -1.577, "structure_is_from": "the Materials Project"}], "energy_above_that_mixture_meV_per_atom": 24}, "notes_on_the_results": {"notes": ["DFT reaches this structure both by itself and after a learned potential has taken the relaxation's first steps. No distortion of lower symmetry was looked for, except any that an order of spins or orbitals brings, so the crystal may be unstable against one.", "With a gap as narrow as this crystal's, r²SCAN can put the wrong valley lowest, as it does in Ge.", "Through its 5 Se, Ag shares a face with 1 Zr, edges with 4 Ag and 1 Cu, and corners with 7 Cu and 6 Zr. Through its 4 Se, Cu shares edges with 1 Ag, 2 Cu and 2 Zr, and corners with 7 Ag, 2 Cu (Cu–Se–Cu 101°) and 1 Zr. Through its 6 Se, Zr shares a face with 1 Ag, edges with 2 Cu and 4 Zr, and corners with 6 Ag and 1 Cu.", "The formation energy is relative to fcc Ag, fcc Cu, ω-Zr (lower in r²SCAN than its usual form) and trigonal Se.", "No moments survive from a start with parallel spins.", "The band gap is indirect, from the zone-boundary point k = (0.5, 0, −0.5) to the zone-boundary point k = (0, 0, 0.5). The least direct gap lies at a point near k = (0.07, 0, 0.46). Here k is in the reciprocal axes of the conventional cell."]}, "run_times": {"relaxation_and_ground_state": ["The learned potential PET-MAD, first guess at the structure, which DFT may not use (12 atoms): 21 s on 4 vCPUs (Intel Xeon).", "r²SCAN single point, 3 runs (12 atoms): from 18 s (36 k-points, spin-polarised) to 28 s (150 k-points) on 4 vCPUs (AMD EPYC), summing to 64 s.", "r²SCAN single point, 2 runs (12 atoms, 192 k-points): 10 to 12 s each on 16 vCPUs.", "r²SCAN relaxation (12 atoms, 72 k-points, 10 steps): 21 s on 16 vCPUs (AMD EPYC).", "r²SCAN relaxation (12 atoms, 36 k-points, 7 steps): 30 s on 4 vCPUs (AMD EPYC).", "r²SCAN single point with band energies (12 atoms, 84 k-points, bands at 142 k-points): 14 s on 16 vCPUs (AMD EPYC).", "r²SCAN single point with band energies, 2 runs (12 atoms, 84 k-points): 16 s (bands at 10 k-points) and 21 s (bands at 21 k-points) on 4 vCPUs (AMD EPYC).", "Together these used 25 vCPU-minutes."]}}